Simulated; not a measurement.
{"formula": "V5Zn2", "space_group": "I4/mmm", "property": "orbital make-up of the electronic states", "method": {"name": "r²SCAN, with Löwdin's projections of the states", "program": "our DFT code", "known_error": "In our tests on 61 crystals, our DFT code and VASP agreed within 0.05 eV on a centre and 1 point on a share nine times in ten, but another choice of orbitals often changes a share by 10 to 60% of itself, and typically moves a centre by 0.1 eV, or by 0.3 for an early metal's d and 0.7 for a metal's p."}, "notes": ["Our DFT code projects the states on free atoms' orbitals, made orthogonal by Löwdin's method, and our own script averages over energy, so counts and shares are approximate.", "A shell's centre is the mean energy of the middle 80% of its filled states, over all its element's atoms, and its marks are the means around their 10% and 90% points. Its count includes its share of the bonds, so a formally empty shell has one too.", "In our tests against measurement (in arXiv:1505.05245 and arXiv:2007.11150), r²SCAN put the d states of Zn and Cd 1.6 to 3.2 eV too high.", "Energies are from the Fermi level, and states are counted down to −17 eV. A shell may have gaps between its marks, so its centre is a mean and needn't be a level. Weight in a distant band can pull a mark far out, and the centre too.", "Densities of states are of both spins, and are converged to about 5%, except beside narrow peaks and in dips. Those at the Fermi level are averaged over about 0.1 eV, so beside a steep edge they take in its tail.", "The rest of the states lies in shells that aren't named, such as most elements' outer s, or in no orbital, as between the atoms. Most metals' empty p shells aren't projected on, so their neighbours' counts and shares take in part of that weight.", "The remaining notes are on the crystal's structure and ground state.", "r²SCAN can give a metal moments that are too large, or that the real one lacks, and can choose the wrong order.", "r²SCAN's large moments on V made several metals' volumes over 5% too large in our tests."], "caution": "The crystal's structure or ground state is in some doubt; see the notes after the results.", "structure": {"cell": {"a": 3.04, "c": 21.13}, "sites": [["V", "2a", 0, 0, 0], ["V", "4e", 0, 0, 0.1356], ["V", "4e", 0, 0, 0.4292], ["Zn", "4e", 0, 0, 0.2856]], "relaxed_in": "r²SCAN", "starting_structure": "a calculated one from the Alexandria database"}, "values": {"filled_shells": {"V 3d": {"electrons_per_atom": 4.0, "centre_eV": -1.68, "lower_mark_eV": -3.2, "upper_mark_eV": -0.5}, "Zn 3d": {"electrons_per_atom": 10.0, "centre_eV": -7.59, "lower_mark_eV": -8.1, "upper_mark_eV": -7.2}}, "states_at_the_fermi_level_per_eV_per_atom": 0.59, "mean_states_per_eV_per_atom_in_ranges_from_the_fermi_level": {"−1.5 to 0 eV": 1.09, "−0.3 to 0 eV": 0.71, "0 to 0.3 eV": 0.71, "0 to 1.5 eV": 0.84}, "shares_at_the_fermi_level_percent": {"V 3d": 80, "Zn 3d": 1, "the rest": 19}, "states_at_the_fermi_level_per_eV_per_atom_of_its_element": {"V 3d": 0.67, "Zn 3d": 0.011}}, "ground_state": {"method": "r²SCAN", "program": "our DFT code", "energy_above_hull_meV_per_atom": 27, "magnetic_order": "antiferromagnetic"}, "notes_on_the_results": {"notes": ["Within 1.5 eV of the Fermi level the density of states, per eV and atom and averaged over about 0.1 eV, is highest (1.69) at −1.45 eV. It stays above half of that from −1.78 to −0.78 eV, which reaches beyond those 1.5 eV. Within 1.5 eV of the Fermi level it is lowest (0.59) at the Fermi level.", "The remaining notes are on the crystal's structure and ground state.", "In its magnetic order, a distortion strains the crystal by up to 0.2%, which is averaged out in the structure that is given."]}, "run_times": {"this_property": ["Our DFT code, r²SCAN single point with density of states (14 atoms, 648 k-points, 3,840-point k-mesh for the density of states, spin-polarised): 98 s on 16 vCPUs (AMD EPYC)."]}}